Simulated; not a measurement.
{"formula": "KYb(BH4)4", "space_group": "C2/c", "property": "surface energy and band edges", "of": {"face": "(1 1 0)", "terminations": ["half a plane of K, with 4 H at 0.80 Å beneath it as cut", "half a plane of K, with 4 H at 0.80 Å beneath it as cut"]}, "method": {"name": "r²SCAN on a slab, with HSE06 for the band edges that are marked so", "program": "dft", "known_error": "Magnets with a gap are untested, and on ten faces of other crystals ionisation energies were on average 0.8 eV too low in r²SCAN and 0.4 eV off in HSE06, and up to 1.7 and 1.1 too low."}, "notes": ["The slab was started in the crystal's magnetic order, and no other was tried at the face.", "Its f electrons can settle in other orbitals than the crystal's, which isn't checked directly. In our tests that moved a metal's surface energy by about 0.1 J/m², and made an oxide's far too high.", "The band edges are the crystal's own, and leave out the face's states in the gap, which either side may hold.", "The moments are sizes, for each element's outermost atoms, however deep those lie. Each is within a sphere whose radius is about 0.4 of its atom's shortest bond, so a change in that bond at the face changes the value by that alone.", "The cut leaves half of one plane on each side, and a face that ends in a whole plane can have very different values.", "The slab's two sides end in the same planes, but their atoms may lie differently, so its energy and stress are their means, and any pair of numbers has one for each.", "The slab's atoms weren't shaken in DFT, so any distortion that orders the orbitals at the face may have been missed. In our tests with a U on six faces whose ions have a choice of orbitals, shaking lowered two surface energies, by 12 and 23%.", "The slab is bare and stoichiometric. A learned potential (PET-OMat) chose its cut and starting positions, from which r²SCAN relaxed it, with its middle held. A reconstruction may have been missed.", "The remaining notes are on the crystal's structure and ground state.", "r²SCAN binds trivalent Yb too weakly, by about 0.6 eV for each Yb atom beyond its usual error, and divalent YbCl₂ by 0.4, in our tests against measurement. It also puts Yb's filled 4f levels too high, which narrows the gap of a compound of divalent Yb or closes it.", "Beside the open 4f shell of trivalent Ce, Eu or Yb, the gap in r²SCAN usually opens at the 4f levels, and was 4 to 8 times too narrow in our tests on five oxides.", "With spin–orbit coupling a gap in r²SCAN is usually too narrow, so it needn't be nearer the real one than the gap without.", "r²SCAN can choose the wrong magnetic order, or give one to a crystal that really has none."], "caution": "Some of these results are doubtful; see the notes after them.", "structure": {"cell": {"a": 8.298, "b": 12.412, "c": 9.612, "beta": 90.37}, "sites": [["K", "4a", 0, 0, 0], ["Yb", "4e", 0, 0.3659, 0.25], ["B", "8f", 0.0009, 0.2575, 0.0416], ["B", "8f", 0.237, 0.4817, 0.2508], ["H", "8f", 0.0053, 0.2087, 0.9344], ["H", "8f", 0.0201, 0.3545, 0.4807], ["H", "8f", 0.1084, 0.2283, 0.3805], ["H", "8f", 0.1285, 0.2509, 0.1086], ["H", "8f", 0.1407, 0.4905, 0.8403], ["H", "8f", 0.1468, 0.0391, 0.249], ["H", "8f", 0.1662, 0.4844, 0.1378], ["H", "8f", 0.2278, 0.1137, 0.7278]], "relaxed_in": "r²SCAN", "starting_structure": "a measured one from the Crystallography Open Database", "slab": {"atoms": 264, "thickness_A": 20.7, "surface_cell": {"a": 12.19, "b": 12.15, "gamma": 104.3}}}, "values": {"mean_surface_energy_J_per_m2": 0.11, "ionisation_energy_eV": [7.28, 7.24], "electron_affinity_eV": [6.37, 6.33], "ionisation_energy_hse06_eV": [8.24, 8.2], "electron_affinity_hse06_eV": [3.88, 3.84], "filled_surface_states_above_valence_top_eV": 0.13, "mean_tensile_surface_stress_averaged_over_directions_N_per_m": -0.2, "outer_atoms_move_out_from_slab_middle_A": [{"K": -1.24}, {"K": -1.2}], "moment_within_spheres_of_topmost_atoms_μB": [{"Yb": 0.9}, {"Yb": 0.9}], "their_moment_within_spheres_in_the_crystal_μB": [{"Yb": 0.9}, {"Yb": 0.9}]}, "ground_state": {"method": "r²SCAN", "program": "dft", "energy_above_hull_meV_per_atom": 31, "magnetic_order": "antiferromagnetic", "kind_of_order_is_decided_in_this_method": false}, "notes_on_the_results": {"notes": ["Relaxing moves K atoms by up to 1.3 Å, so the values are of a face that has rearranged, and may no longer end as it was cut.", "The face is weakly bound and r²SCAN lacks long-range dispersion forces, so its surface energy may be too low.", "The cut breaks 8.4 K–H (2.67 to 2.75 Å) bonds per nm², besides 2.8 K–H (3.08 Å) contacts, for the two new faces together.", "The values leave out spin–orbit coupling, which takes the crystal's gap from 0.91 to 0.72 eV, and can move both band edges.", "The remaining notes are on the crystal's structure and ground state.", "The crystal's relaxation began in space group Cmcm with 44 atoms in the primitive cell, and didn't keep that symmetry.", "The magnetic order is undecided, since the lowest states are too close to rank with confidence.", "The gap depends on the order: in r²SCAN and on the same k-points, another state, with a net moment of 1.0 μB per formula unit, has a gap that is 0.06 eV narrower."]}, "run_times": {"this_property": ["The learned potential PET-OMat, first guess at the structure, which DFT may not use (88 atoms): 35 s on 4 vCPUs (AMD EPYC).", "The learned potential PET-OMat, screening and relaxations of candidate slabs, 6 runs: from 11 s (at most 96 atoms) to 15 min (at most 200 atoms, 4 faces) on 16 vCPUs, summing to 37 min.", "r²SCAN relaxation in a fixed cell, 6 runs (spin-polarised, cell with vacuum): from 2.6 min (176 atoms, 4 k-points, 6 steps) to 8.3 min (264 atoms, 6 k-points, 8 steps) on 16 vCPUs (AMD EPYC), summing to 26 min.", "r²SCAN single point, 12 runs (spin-polarised): from 83 s (176 atoms, 4 k-points, cell with vacuum) to 7.0 min (264 atoms, 9 k-points, cell with vacuum) on 16 vCPUs (AMD EPYC), summing to 43 min.", "r²SCAN single point with band energies, 5 runs (spin-polarised): from 18 s (44 atoms, 18 k-points, bands at 1 k-point) to 11 min (264 atoms, 12 k-points, bands at 17 k-points, cell with vacuum) on 16 vCPUs (AMD EPYC), summing to 30 min.", "HSE06 single point with band energies (44 atoms, 18 k-points, bands at 6 k-points, spin-polarised): 20 min on 16 vCPUs (AMD EPYC).", "HSE06 single point, with its SCF unconverged, 3 runs (176 atoms, 4 k-points, spin-polarised, cell with vacuum): 40 to 51 min each on 32 vCPUs (Intel Xeon), summing to 2.2 h.", "HSE06 single point (176 atoms, 4 k-points, spin-polarised, cell with vacuum): 6.5 h on 32 vCPUs (Intel Xeon).", "Together these used 321 vCPU-hours.", "These runs were for 3 cuts of its faces together."]}}